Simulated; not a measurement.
{"material": "amorphous Ge₃₂Sn₁₄S₅₄", "nominal_atomic_percent": {"Ge": 32.0, "S": 54.0, "Sn": 14.0}, "how_its_cells_were_made": "A learned potential (a NEP) cooled 6 melts of about 100 atoms (starting temperature 1200 K) at 0.7 K/ps, under 0.3 GPa, and another, PET-MAD, annealed them. VASP, in r²SCAN+rVV10 without spin, then relaxed each glass's atoms and volume at 0 K. The melts were cooled under a load, which was chosen to bring six trial glasses near their measured densities. So fast a quench leaves more disorder than a real glass has, and the composition may really crystallise or unmix.", "cell": "Number 3 of 6. One cell's values scatter about the glass's.", "atoms_in_the_cell": {"Ge": 32, "S": 54, "Sn": 14}, "structure": {"method": "A learned potential's quench, last relaxed in r²SCAN+rVV10 by our DFT code.", "cubic_cell_side_angstrom": 13.505, "positions_angstrom": {"Ge": [[3.55, 4.27, 7.26], [8.15, 3.9, 6.67], [13.42, 1.13, 5.76], [8.9, 8.56, 12.66], [4.56, 11.64, 1.02], [12.79, 8.42, 3.59], [8.35, 1.93, 3.23], [12.42, 10.2, 0.31], [1.39, 9.33, 9.44], [3.94, 5.54, 1.34], [3.91, 6.57, 10.06], [5.47, 1.11, 7.59], [2.61, 12.04, 11.51], [7.1, 10.82, 0.93], [0.27, 6.8, 11.85], [5.96, 7.94, 2.57], [1.15, 4.16, 1.76], [7.69, 5.91, 11.5], [11.51, 5.2, 9.47], [5.84, 12.08, 11.42], [3.68, 8.07, 6.76], [10.34, 12.63, 10.2], [3.57, 1.53, 12.89], [1.16, 3.95, 6.36], [0.26, 7.53, 6.49], [10.28, 4.37, 12.84], [7.27, 4.76, 1.19], [7.45, 13.28, 4.09], [12.39, 1.94, 11.2], [6.83, 6.58, 8.22], [8.17, 12.83, 6.52], [0.65, 11.53, 2.6]], "S": [[4.05, 13.01, 10.05], [13.45, 2.43, 7.64], [7.78, 8.67, 1.5], [6.38, 5.78, 3.04], [10.82, 2.99, 9.9], [3.4, 1.07, 6.58], [2.35, 8.09, 11.05], [9.04, 3.74, 4.41], [8.8, 10.6, 6.78], [6.66, 2.66, 1.86], [9.42, 5.41, 1.2], [6.66, 2.15, 5.93], [2.34, 5.59, 3.3], [2.61, 6.36, 8.05], [5.93, 5.26, 13.01], [11.24, 13.47, 12.08], [8.39, 12.24, 2.21], [13.03, 8.3, 8.75], [11.63, 13.27, 8.52], [11.42, 0.99, 4.93], [12.16, 3.21, 13.23], [12.95, 5.38, 6.17], [10.9, 6.11, 11.59], [11.14, 9.11, 2.1], [8.64, 10.92, 12.78], [6.96, 8.22, 11.39], [8.41, 0.12, 9.85], [1.23, 9.87, 1.19], [10.08, 1.68, 1.84], [6.54, 5.77, 6.2], [4.15, 8.07, 1.3], [2.69, 9.98, 7.81], [10.43, 10.4, 10.06], [2.04, 13.13, 3.05], [5.92, 9.26, 4.31], [0.75, 11.19, 10.57], [8.84, 7.55, 8.36], [0.38, 5.14, 10.17], [6.05, 12.43, 7.26], [5.45, 0.05, 13.39], [3.09, 3.19, 9.39], [3.12, 2.67, 1.43], [5.25, 13.43, 3.5], [11.59, 8.26, 5.65], [6.64, 4.88, 9.61], [12.38, 12.3, 1.49], [1.85, 13.42, 13.03], [1.12, 2.54, 4.5], [1.93, 5.53, 13.31], [8.54, 3.16, 12.24], [4.13, 10.56, 12.27], [13.47, 10.51, 4.44], [0.7, 12.72, 6.48], [5.29, 8.17, 8.64]], "Sn": [[7.79, 9.98, 9.35], [5.24, 2.13, 10.24], [2.31, 8.24, 3.3], [1.67, 0.61, 8.56], [9.3, 6.71, 5.85], [1.44, 3.37, 11.64], [4.61, 2.48, 3.81], [10.62, 11.3, 3.53], [8.55, 9.26, 4.54], [11.52, 10.62, 7.51], [3.23, 12.24, 5.23], [8.81, 0.75, 13.07], [9.74, 1.44, 7.85], [11.52, 3.16, 3.48]]}}, "density": {"method": "The volume that VASP's r²SCAN+rVV10 gave after the learned potential's quench.", "known_error": "It was about 4% under the measured density in 32 chalcogenide glasses and films.", "g_per_cm3": 3.85}, "thermal_conductivity": {"method": "Calculated by the harmonic theory of Allen and Feldman, in r²SCAN+rVV10 without spin, by our plane-wave PAW DFT code. That relaxed the cell's atoms again at its volume, to 0.003 eV/Å, and found its force constants by perturbation theory, at 300 eV and Γ. They were interpolated to 4×4×4 wavevectors, with the long-ranged forces of the Born charges. A mode's diffusivity sums its couplings to the others by the heat flux, and we gave that sum's delta function a Gaussian's standard deviation of 0.53 meV, which is four spacings of the lower half of the modes. The modes have Bose–Einstein statistics, and the structure is frozen at every temperature. Anharmonicity, the long free paths of sound waves, any electrons' heat and a film's interfaces are left out.", "known_error": "It usually reads low, and it failed its check on changes. For about 35 chalcogenide glasses and films at room temperature, it gave a median of about 0.75 of the measured value, and 0.6 to 1.15 for eight in ten. Most bulk selenides read about 0.7, as did Ge₂Sb₂Te₅, the best-measured film, while one laboratory's films and two Te-rich glasses mostly read high. It followed the changes among bulk Ge–Ga–Se glasses, but among like tellurides it did worse than assuming none. Other temperatures are unchecked, and many such glasses soften or crystallise below 600 K.", "at_300_k_w_per_m_k": 0.237, "along_x_y_and_z_at_300_k_w_per_m_k": [0.234, 0.251, 0.226], "by_temperature_w_per_m_k": {"100 K": 0.189, "150 K": 0.214, "200 K": 0.226, "250 K": 0.233, "300 K": 0.237, "400 K": 0.241, "500 K": 0.243, "600 K": 0.244}}, "dielectric_response": {"method": "Perturbation theory in r²SCAN+rVV10 by our DFT code, on one shifted k-point, with the ions' part from the harmonic modes at Γ. One soft mode can dominate that part in a cell.", "known_error": "These weren't checked against measurements, and defect levels in a quenched cell's gap can inflate them. In 99 chalcogenide cells the electronic constant was a median 6% above that of a method in VASP, and the static one 9%.", "electronic_dielectric_constant": 8.92, "static_dielectric_constant": 24.4, "mean_born_charges_e": {"Ge": 2.44, "S": -2.23, "Sn": 3.04}}, "run_times": ["r²SCAN+rVV10 relaxation, perturbation theory with a field and Allen–Feldman sums in our DFT code (100 atoms): 708 s on 16 vCPUs (AMD EPYC)."]}